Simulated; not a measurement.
{"formula": "Mg2Au2SbAs", "space_group": "Pm", "property": "orbital make-up of the electronic states", "method": {"name": "r²SCAN, with Löwdin's projections of the states", "program": "our DFT code", "known_error": "In our tests on 61 crystals, our DFT code and VASP agreed within 0.05 eV on a centre and 1 point on a share nine times in ten, but another choice of orbitals often changes a share by 10 to 60% of itself, and typically moves a centre by 0.1 eV, or by 0.3 for an early metal's d and 0.7 for a metal's p."}, "notes": ["Our DFT code projects the states on free atoms' orbitals, made orthogonal by Löwdin's method, and our own script averages over energy, so counts and shares are approximate.", "A shell's centre is the mean energy of the middle 80% of its filled states, over all its element's atoms, and its marks are the means around their 10% and 90% points. Its count includes its share of the bonds, so a formally empty shell has one too.", "Energies are from the Fermi level, and states are counted down to −12 eV, or −17 for Sb 5s, Sb 5p, As 4s and As 4p. A shell may have gaps between its marks, so its centre is a mean and needn't be a level. Weight in a distant band can pull a mark far out, and the centre too.", "Densities of states are of both spins, and are converged to about 5%, except beside narrow peaks and in dips. Those at the Fermi level are averaged over about 0.1 eV, so beside a steep edge they take in its tail.", "These states are calculated without spin–orbit coupling, which would split Au 5d and Sb 5p."], "caution": "Some of these results are doubtful; see the notes after them.", "structure": {"cell": {"a": 10.999, "b": 4.507, "c": 10.995, "beta": 109.72}, "sites": [["Mg", "1a", 0, 0, 0], ["Mg", "1a", 0.2407, 0, 0.752], ["Mg", "1a", 0.4919, 0, 0.506], ["Mg", "1a", 0.7526, 0, 0.2675], ["Mg", "1b", 0.1231, 0.5, 0.3878], ["Mg", "1b", 0.3777, 0.5, 0.1335], ["Mg", "1b", 0.6128, 0.5, 0.874], ["Mg", "1b", 0.8728, 0.5, 0.6309], ["Au", "1a", 0.2444, 0, 0.5083], ["Au", "1a", 0.505, 0, 0.2623], ["Au", "1a", 0.7455, 0, 0.0063], ["Au", "1a", 0.9962, 0, 0.7533], ["Au", "1b", 0.1241, 0.5, 0.1259], ["Au", "1b", 0.3629, 0.5, 0.8757], ["Au", "1b", 0.6145, 0.5, 0.6243], ["Au", "1b", 0.8758, 0.5, 0.3876], ["Sb", "1a", 0.2489, 0, 0.2562], ["Sb", "1a", 0.4933, 0, 0.0046], ["Sb", "1a", 0.743, 0, 0.7526], ["Sb", "1b", 0.8731, 0.5, 0.1325], ["As", "1a", 0.9978, 0, 0.5091], ["As", "1b", 0.1188, 0.5, 0.8763], ["As", "1b", 0.3668, 0.5, 0.6292], ["As", "1b", 0.6253, 0.5, 0.3834]], "relaxed_in": "r²SCAN", "starting_structure": "a calculated one from the Open Quantum Materials Database"}, "values": {"filled_shells": {"Au 5d": {"electrons_per_atom": 9.7, "centre_eV": -6.02, "lower_mark_eV": -6.9, "upper_mark_eV": -4.5}, "Sb 5s": {"electrons_per_atom": 1.8, "centre_eV": -10.39, "lower_mark_eV": -11.6, "upper_mark_eV": -4.1}, "Sb 5p": {"electrons_per_atom": 4.2, "centre_eV": -4.02, "lower_mark_eV": -7.2, "upper_mark_eV": -1.3}, "As 4s": {"electrons_per_atom": 1.9, "centre_eV": -11.67, "lower_mark_eV": -12.6, "upper_mark_eV": -5.2}, "As 4p": {"electrons_per_atom": 4.2, "centre_eV": -3.92, "lower_mark_eV": -7.1, "upper_mark_eV": -1.4}}, "states_at_the_fermi_level_per_eV_per_atom": 0.12, "mean_states_per_eV_per_atom_in_ranges_from_the_fermi_level": {"−1.5 to 0 eV": 0.17, "−0.3 to 0 eV": 0.085, "0 to 0.3 eV": 0.16, "0 to 1.5 eV": 0.35}, "shares_at_the_fermi_level_percent": {"As 4p": 23, "Sb 5p": 21, "Au 5d": 9, "As 4s": 5, "Sb 5s": 2, "the rest": 40}, "states_at_the_fermi_level_per_eV_per_atom_of_its_element": {"Au 5d": 0.032, "Sb 5s": 0.015, "Sb 5p": 0.16, "As 4s": 0.036, "As 4p": 0.17}}, "ground_state": {"method": "r²SCAN", "program": "our DFT code", "energy_above_hull_meV_per_atom": 30, "magnetic_order": "none"}, "notes_on_the_results": {"notes": ["Within 1.5 eV of the Fermi level the density of states, per eV and atom and averaged over about 0.1 eV, is highest (0.47) at +0.90 eV. Within 1.5 eV of the Fermi level it is lowest (0.083) at −0.20 eV.", "The rest of the states lies in shells that aren't named, such as most elements' outer s, or in no orbital, as between the atoms. At the Fermi level it is so large that the named shells are a poor description. Most metals' empty p shells aren't projected on, so their neighbours' counts and shares take in part of that weight."]}, "run_times": {"this_property": ["Our DFT code, r²SCAN single point with density of states (24 atoms, 128 k-points, 735-point k-mesh for the density of states): 10 min on 16 vCPUs (Intel Xeon)."]}}